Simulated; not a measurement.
{"formula": "K2NaScF6", "space_group": "Fm-3m", "property": "relaxed structure and formation energy", "method": {"name": "r²SCAN", "program": "dft", "known_error": "On oxides and halides in our tests, it missed measured formation enthalpies by 0.07 eV per atom and volumes by 1% on average. Its competing phases and elements may have used any of our builds. Put on one zero, their energies agreed within 0.13 meV per atom in nine of ten, but about one magnetic run in fifty ended in another state."}, "notes": ["A learned potential took the relaxation's first steps, and DFT finished it. No distortion of lower symmetry was looked for, except any that an order of spins or orbitals brings, so the crystal may be unstable against one.", "The hull is built from a list of measured and predicted phases of these elements, in the same method. Most of those were relaxed by a learned potential and then loosely by DFT, which in a few left the potential's cell as it was.", "In our tests the cohesive energies of 22 transition metals missed by 0.4 eV per atom on average, and a compound carries its elements' errors in proportion.", "The formation energy is relative to bcc K, bcc Na, hcp Sc (ferromagnetic in r²SCAN, unlike the real metal; the moments lower that metal by about 40 meV per Sc atom) and F₂ molecules.", "The gap of a halide in r²SCAN is typically 25 to 35% too narrow, by our tests."], "structure": {"cell": {"a": 8.436}, "sites": [["K", "8c", 0.25, 0.25, 0.25], ["Na", "4a", 0, 0, 0], ["Sc", "4b", 0.5, 0.5, 0.5], ["F", "24e", 0.2622, 0, 0]], "relaxed_in": "r²SCAN", "before_relaxation": {"source": "a measured one from the Crystallography Open Database", "space_group": "Fm-3m", "cell": {"a": 8.472}, "sites": [["K", "8c", 0.25, 0.25, 0.25], ["Na", "4a", 0, 0, 0], ["Sc", "4b", 0.5, 0.5, 0.5], ["F", "24e", 0.2658, 0, 0]]}}, "values": {"formation_energy_eV_per_atom": -3.577, "energy_above_hull_meV_per_atom": 0, "cohesive_energy_eV_per_atom": 4.79, "band_gap_eV": 7.92, "gap_is_direct": true, "least_direct_gap_eV": 7.92, "density_g_per_cm3": 2.88, "volume_Å3_per_atom": 15.01, "magnetic_order": "none", "dimensions_of_bonding": 3, "is_polar": false, "nearest_neighbours_Å": {"Sc–F": 2.01, "Na–F": 2.21, "K–F": 2.98}, "neighbours": {"K": "12 F at 2.98 Å [KF₁₂ cuboctahedron]", "Na": "6 F at 2.21 Å [NaF₆ octahedron]", "Sc": "6 F at 2.01 Å [ScF₆ octahedron]", "F": "1 Sc at 2.01 Å, 1 Na at 2.21 Å and 4 K at 2.98 Å"}, "shortest_distances_of_other_pairs_Å": {"K–Na": 3.65, "K–Sc": 3.65}, "lowest_mixture_of_other_formulas": [{"formula": "K3ScF6", "space_group": "P2_1/c", "share_of_atoms": 0.667, "formation_energy_eV_per_atom": -3.566, "structure_is_by_analogy": true}, {"formula": "Na3ScF6", "space_group": "P2_1/c", "share_of_atoms": 0.333, "formation_energy_eV_per_atom": -3.519, "structure_is_from": "the Materials Project"}], "energy_above_that_mixture_meV_per_atom": -27}, "measured": ["Measured at an unlisted temperature: a = 8.472 Å (Reber et al., Inorganic Chemistry 28, 3249, 1989; COD 4344485). The relaxed volume is 1.3% smaller. In the measured cell, the relaxed fractional coordinates put every atom within 0.03 Å of its measured place.", "Measured: volume 15.20 Å³/atom (diffraction)."], "notes_on_the_results": {"notes": ["Through its 6 F, Na shares corners with 6 Sc. Through its 6 F, Sc shares corners with 6 Na. That count leaves out K.", "Another structure of this formula, one from Alexandria in space group P2_1/c, lies 5 meV per atom below the crystal, which counts as a tie, and has nearly the same volume.", "The relaxed crystal is itself among the listed phases, one from the Materials Project, and the Materials Project or the COD lists a sample in its space group.", "No moments survive from a start with parallel spins.", "The band gap is direct, at Γ."]}, "run_times": {"relaxation_and_ground_state": ["r²SCAN single point, 2 runs (10 atoms): 6 s (4×4×4 k-mesh, spin-polarised) and 7 s (7×7×7 k-mesh) on 4 vCPUs (AMD EPYC).", "r²SCAN relaxation (10 atoms, 4×4×4 k-mesh, 5 steps): 7 s on 4 vCPUs (AMD EPYC).", "r²SCAN single point with band energies, 2 runs (10 atoms, 4×4×4 k-mesh): 5 s (bands at 2 k-points) and 7 s (bands at 32 k-points) on 4 vCPUs (AMD EPYC).", "Together these used 2.1 vCPU-minutes."]}}